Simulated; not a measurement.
{"formula": "BeI2", "space_group": "I4_1/acd", "property": "phonon spectrum", "method": {"name": "harmonic phonons by finite displacements in r²SCAN+rVV10", "program": "The DFT code for the forces and phonopy 4.13 for the interpolation, with our own scripts for the force constants and sums", "known_error": "In our tests of r²SCAN on insulators without moments, the highest optical frequency at Γ, without any longitudinal shift, was typically 1.3% from the measured one (91 crystals) and the entropy at 298 K 1.2% (62), with nine in ten within about 6 and 4%, but one soft polar mode was 30% too low."}, "notes": ["The LO–TO splitting is from Born charges and ε∞ found by perturbation theory with r²SCAN.", "The sums over the modes are given whether or not the crystal survives to each temperature, and leave out anharmonicity and thermal expansion.", "An instability between the calculated wavevectors could be missed, as could a weak one to a uniform strain.", "The Debye temperature is that of a Debye spectrum with the same mean frequency, and can lie far from the usual one, which rests on the sound waves.", "The dispersion's lines are in the reciprocal axes of the conventional cell, and run from Γ up to the wave that doubles the primitive cell. A point with * is interpolated, which is least sure for the lowest branches, and can make a real mode imaginary. At ζ = 0 the longitudinal modes have their shift for that direction. Only the lowest and the highest modes are listed, and … stands for the rest.", "The values leave out spin–orbit coupling.", "The remaining notes are on the crystal's structure and ground state.", "The gap of a halide in r²SCAN+rVV10 is typically 25 to 35% too narrow, by our tests.", "With spin–orbit coupling a gap in r²SCAN+rVV10 is usually too narrow, so it needn't be nearer the real one than the gap without."], "caution": "The crystal's structure or ground state is in some doubt; see the notes after the results.", "structure": {"origin_choice": 2, "cell": {"a": 12.158, "c": 21.407}, "sites": [["Be", "32g", 0.0964, 0.1258, 0.3119], ["I", "16d", 0, 0.25, 0.0071], ["I", "16e", 0.2075, 0, 0.25], ["I", "32g", 0.0263, 0.0191, 0.8758]], "relaxed_in": "r²SCAN+rVV10", "starting_structure": "a measured one from the Crystallography Open Database"}, "values": {"has_imaginary_modes": false, "highest_frequency_cm-1": 498, "optical_frequencies_at_gamma_cm-1": [25, 25, 31, 33, 33, 36, 36, 41, 41, 41, 42, 42, 42, 42, 44, 45, 46, 46, 47, 47, 50, 50, 50, 50, 50, 51, 54, 57, 60, 62, 62, 62, 63, 63, 65, 65, 66, 69, 69, 70, 70, 70, 71, 76, 78, 78, 78, 78, 79, 80, 83, 83, 84, 84, 84, 84, 86, 91, 91, 92, 92, 92, 94, 99, 99, 99, 99, 101, 101, 102, 102, 103, 103, 109, 110, 110, 111, 129, 129, 129, 130, 131, 131, 131, 132, 132, 134, 142, 142, 142, 142, 142, 142, 370, 371, 371, 371, 372, 372, 379, 379, 379, 379, 379, 379, 383, 383, 383, 383, 387, 388, 426, 429, 429, 430, 434, 434, 441, 441, 446, 450, 450, 456, 458, 458, 458, 459, 464, 465, 465, 467, 467, 474, 477, 477, 483, 484, 487, 488, 496, 498], "dispersion_cm-1": {"(ζ, 0, 0)": {"ζ = 0": [0, 0, 0, 25, 25, 31, 33, 33, 36, 36, 41, 41, 41, 42, 42, 42, 42, 44, 45, 46, 46, 47, 47, 50, 50, "…", 487, 488, 493, 496, 498], "ζ = 1/2*": [18, 21, 23, 25, 29, 30, 32, 33, 34, 35, 37, 38, 39, 39, 41, 41, "…", 483, 485, 486, 492, 495], "ζ = 1*": [23, 23, 27, 27, 30, 30, 35, 35, 36, 36, 36, 36, 38, 38, 42, 42, 42, 42, 45, 45, 46, 46, 46, 46, 46, 46, 53, 53, 56, 56, 60, 60, "…", 472, 472, 477, 477, 480, 480, 487, 487, 493, 493]}, "(ζ, ζ, 0)": {"ζ = 0": [0, 0, 0, 25, 25, 31, 33, 33, 36, 36, 41, 41, 41, 42, 42, 42, 42, 44, 45, 46, 46, 47, 47, 50, 50, "…", 487, 488, 493, 496, 498], "ζ = 1/4*": [16, 16, 20, 22, 25, 29, 32, 34, 36, 36, 37, 38, 39, 41, 42, 42, "…", 484, 486, 492, 493, 495], "ζ = 1/2*": [20, 20, 27, 27, 29, 29, 34, 34, 36, 36, 36, 36, 38, 38, 39, 39, 43, 43, 44, 44, 45, 45, 46, 46, 50, 50, 54, 54, 54, 54, "…", 476, 476, 477, 477, 485, 485, 485, 485, 491, 491]}, "(0, 0, ζ)": {"ζ = 0": [0, 0, 0, 25, 25, 31, 33, 33, 36, 36, 41, 41, 41, 42, 42, 42, 42, 44, 45, 46, 46, 47, 47, 50, 50, "…", 484, 487, 488, 496, 498], "ζ = 1/2*": [14, 14, 19, 27, 27, 31, 31, 33, 36, 36, 39, 40, 40, 41, 41, 42, 42, 44, 44, 45, 46, 46, 46, "…", 482, 486, 490, 493, 496], "ζ = 1*": [23, 23, 27, 27, 30, 30, 35, 35, 36, 36, 36, 36, 38, 38, 42, 42, 42, 42, 45, 45, 46, 46, 46, 46, 46, 46, 53, 53, 56, 56, 60, 60, "…", 472, 472, 477, 477, 480, 480, 487, 487, 493, 493]}}, "density_of_states": {"bin_width_cm-1": 25, "percent_of_modes": [2, 16, 15, 16, 7, 11, 0, 0, 0, 0, 0, 0, 0, 0, 3, 10, 1, 4, 9, 6]}, "mean_frequency_cm-1": 196, "mean_frequency_by_element_cm-1": {"Be": 417, "I": 85}, "debye_temperature_of_the_mean_frequency_K": 375, "widest_gap_cm-1": 227, "branch_groups": [{"branches": 80, "range_cm-1": [0, 111], "kinetic_energy_percent": {"I": 98}}, {"branches": 16, "range_cm-1": [128, 143], "kinetic_energy_percent": {"I": 100}}, {"branches": 48, "range_cm-1": [370, 498], "kinetic_energy_percent": {"Be": 96}}], "zero_point_energy_meV_per_atom": 36.4, "vibrational_free_energy_meV_per_atom": {"50 K": 35, "100 K": 28, "200 K": 3, "298 K": -32, "600 K": -181, "1000 K": -436}, "vibrational_entropy_J_per_K_mol_atoms": {"50 K": 8.4, "100 K": 17.6, "200 K": 29.9, "298 K": 38.4, "600 K": 54.8, "1000 K": 67.3}, "isochoric_heat_capacity_J_per_K_mol_atoms": {"50 K": 11.0, "100 K": 15.5, "200 K": 20.1, "298 K": 22.3, "600 K": 24.2, "1000 K": 24.7}, "isochoric_specific_heat_at_298_K_J_per_g_K": 0.254, "mean_on_site_force_constant_N_per_m": {"Be": 96, "I": 79}, "rms_displacement_along_one_axis_at_298_K_Å": {"Be": 0.14, "I": 0.146}, "rms_displacement_along_one_axis_at_0_K_Å": {"Be": 0.074, "I": 0.046}, "rms_displacement_by_axis_at_298_K_Å": {"Be": {"c": 0.141, "perpendicular to c": 0.14}, "I": {"c": 0.149, "perpendicular to c": 0.144}}}, "measured": ["Measured on BeI2 (phase not stated): heat capacity 71.1 J/(mol K), or 23.7 J/(K·mol of atoms) (298 K).", "Measured on BeI2 (phase not stated): heat capacity 16.48 cal/(mol K) (298.15 K).", "Measured on BeI2 (phase not stated): heat capacity 71.1 J/(mol K) (298 K).", "Measured on BeI2 (phase not stated): standard entropy 121 J/(mol K), or 40.33 J/(K·mol of atoms) (298 K).", "Measured on BeI2 (phase not stated): standard entropy 121 J/(mol K) (298 K)."], "ground_state": {"method": "r²SCAN+rVV10", "program": "dft", "energy_above_hull_meV_per_atom": 0, "magnetic_order": "none"}, "notes_on_the_results": {"notes": ["The force constants are from frozen waves at Γ alone, on a superlattice that is at least 12 Å across.", "The optical frequencies at Γ are without the shift of the longitudinal modes, which takes none above the highest.", "No wave that doubles the cell was calculated.", "The remaining notes are on the crystal's structure and ground state.", "The ground state's band edges weren't searched for again with spin–orbit coupling, so its gap with that may be too wide."]}, "run_times": {"this_property": ["r²SCAN+rVV10 single point, 21 runs (48 atoms, 2×2×2 k-mesh): 20 to 48 s each on 16 vCPUs (Intel Xeon), summing to 12 min.", "r²SCAN DFPT permittivity and Born charges with their ground state (48 atoms, 2×2×2 k-mesh, further k-points of its own for the field's response): 1.8 min on 16 vCPUs (Intel Xeon).", "phonopy, phonon spectrum and thermal properties from given force constants (48 atoms): 9 s on 4 vCPUs (AMD EPYC).", "phonopy, phonon density of states from given force constants (48 atoms): 2 s on 4 vCPUs (AMD EPYC).", "phonopy, phonon dispersion from given force constants (48 atoms): 1 s on 4 vCPUs (AMD EPYC).", "Together these used 3.8 vCPU-hours."]}}